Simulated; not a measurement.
{"formula": "Ba3Sr(C2O4)4", "space_group": "P1", "property": "refractive index and optical absorption", "method": {"name": "r²SCAN by independent particles, moved to HSE06's gap, without excitons, local fields, phonons or spin–orbit coupling", "program": "dft", "known_error": "In our tests on 54 crystals with direct gaps over 1.2 eV, it missed the refractive index measured below the gap by 3% on average, while Abbe numbers were about a quarter too high, and absorption near the edge was often only half the measured."}, "notes": ["Local fields, which are strong in a molecule or a molecular ion, would lower the index most along its bonds, and can halve the birefringence, though they hardly changed a carbonate's.", "Coordinates of k are in the reciprocal axes of the conventional cell.", "The remaining notes are on the crystal's structure and ground state.", "The gap in r²SCAN is typically 20 to 30% too narrow, by our tests."], "structure": {"cell": {"a": 6.223, "b": 6.96, "c": 10.628, "alpha": 108.88, "beta": 91.35, "gamma": 107.7}, "sites": [["Ba", "1a", 0, 0, 0], ["Ba", "1a", 0.1799, 0.4927, 0.6781], ["Ba", "1a", 0.6821, 0.5054, 0.185], ["Sr", "1a", 0.5057, 0.9982, 0.5067], ["C", "1a", 0.2072, 0.2401, 0.3437], ["C", "1a", 0.2861, 0.7612, 0.1603], ["C", "1a", 0.4074, 0.7582, 0.0325], ["C", "1a", 0.464, 0.2365, 0.8362], ["C", "1a", 0.7194, 0.2521, 0.8383], ["C", "1a", 0.7753, 0.7434, 0.6468], ["C", "1a", 0.9134, 0.768, 0.5286], ["C", "1a", 0.9523, 0.2337, 0.3415], ["O", "1a", 0.088, 0.7693, 0.1547], ["O", "1a", 0.107, 0.748, 0.5318], ["O", "1a", 0.2957, 0.2453, 0.2396], ["O", "1a", 0.3029, 0.7788, 0.9377], ["O", "1a", 0.3027, 0.2411, 0.4494], ["O", "1a", 0.359, 0.2018, 0.7244], ["O", "1a", 0.3836, 0.2604, 0.9451], ["O", "1a", 0.3972, 0.7544, 0.2581], ["O", "1a", 0.5788, 0.7562, 0.6386], ["O", "1a", 0.5993, 0.7351, 0.0334], ["O", "1a", 0.7966, 0.224, 0.7282], ["O", "1a", 0.8148, 0.8035, 0.4383], ["O", "1a", 0.8282, 0.2907, 0.9496], ["O", "1a", 0.8533, 0.2123, 0.231], ["O", "1a", 0.8673, 0.2525, 0.4488], ["O", "1a", 0.8698, 0.7125, 0.7407]], "relaxed_in": "r²SCAN", "starting_structure": "a calculated one from the Alexandria database"}, "values": {"refractive_index_at_long_wavelengths": 1.62, "electronic_permittivity": 2.64, "refractive_index_at_589_nm": 1.64, "refractive_index_at_589_nm_by_polarisation": {"nearly perpendicular to the ac plane": 1.49, "at 31° from a": 1.66, "at 31° from c": 1.76}, "birefringence_at_long_wavelengths": 0.252, "birefringence_at_589_nm": 0.269, "abbe_number": 51, "onset_of_direct_absorption_at_1_per_μm_eV": 5.19, "onset_above_band_gap_eV": 0.17, "onset_of_direct_absorption_at_10_per_μm_eV": 6.31, "direct_absorption_at_589_nm_per_μm": 0, "efficiency_of_an_ideal_solar_cell_0.5_μm_thick_by_direct_absorption_percent": 0.0}, "ground_state": {"method": "r²SCAN", "program": "dft", "energy_above_hull_meV_per_atom": 85, "magnetic_order": "none"}, "notes_on_the_results": {"notes": ["Every transition is moved up by 1.30 eV, which makes the least direct gap 5.07 eV, as in HSE06. The band gap in HSE06 is 5.02 eV, and without phonons nothing is absorbed between the two. The calculated cell is nearly 2 copies of a smaller one, whose bands it folds together, so the least direct gap here may be an indirect gap of that smaller cell.", "The transition across r²SCAN's least direct gap, at the zone-boundary point k = (0.5, 0, −0.5) in this cell's folded zone, is forbidden or nearly so: its Kane energy 2|p|²/m is under 0.01 eV. The first transition at that point whose mean Kane energy is 1 eV or more lies 1.44 eV higher.", "Some polarisation reaches 1 per μm at 5.16 eV, and at 5.46 eV all of them do, a spread of 0.30 eV. The first polarisation lies at 33° from c and the last nearly perpendicular to the ac plane, 87° apart.", "Up to 12 eV, the mean ε₂, smoothed by 0.1 eV, has peaks of 0.20 at 5.5 eV, 2.3 at 7.0 eV and 3.9 at 9.5 eV.", "The onsets share the error of HSE06's gap. In our tests on crystals other than halides to which it gave 4 to 6 eV, HSE06 missed 14 measured band gaps by 0.4 eV on average, nearly always too narrow, and 28 edges of absorption by as much, either way."]}, "run_times": {"this_property": ["HSE06 single point with band energies (28 atoms, 18 k-points, bands at 9 k-points): 44 s on 16 vCPUs (AMD EPYC).", "r²SCAN single point with independent-particle optics (28 atoms, 48 k-points, 24-point k-mesh for the optics, 191 bands, k·p interpolation between the k-points): 32 s on 16 vCPUs (AMD EPYC).", "r²SCAN single point with independent-particle optics (28 atoms, 48 k-points, 1 k-point for the optics, 70 empty bands): 27 s on 16 vCPUs (AMD EPYC).", "Together these used 27 vCPU-minutes."]}}